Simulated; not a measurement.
{"formula": "CsPuH2Cl8", "space_group": "P-1", "property": "effective masses", "method": {"name": "r²SCAN+rVV10 without spin–orbit coupling or phonons, as the bare bands' conductivity masses, averaged over each edge's carriers at 300 K", "program": "The DFT code and BoltzTraP2 26.3.1"}, "notes": ["A carrier's mass is the harmonic mean over directions.", "The distance to the next band is the least at one k-point, among the states within 0.1 eV of the edge.", "The moments are held in their order, which a real crystal may have lost at 300 K. Another order, even of nearly the same energy, can halve or double a heavy mass.", "Values are capped at 50 mₑ. A heavier mass is only rough, and the interpolation's noise can make it far too light.", "In reality an actinide's 5f bands are much changed by spin–orbit coupling and by correlation, which are left out, so the figures for any edge that is made of them are only a rough guide.", "The remaining notes are on the crystal's structure and ground state.", "A partly filled 5f shell has several states in r²SCAN, and a calculation can end in one that is up to 0.1 eV per atom above the lowest, with another gap and another ranking of the magnetic orders.", "r²SCAN puts the filled 5f levels of plutonium too high and the empty ones too low, so the real gap may be much wider than r²SCAN's, as it was by 1.5 to 2 eV in our tests of three dioxides.", "r²SCAN+rVV10 can choose the wrong magnetic order, or give one to a crystal that really has none."], "caution": "Some of these results are doubtful; see the notes after them.", "structure": {"cell": {"a": 6.428, "b": 6.322, "c": 8.139, "alpha": 81.75, "beta": 104.63, "gamma": 98.21}, "sites": [["Cs", "1a", 0, 0, 0], ["Pu", "1f", 0.5, 0, 0.5], ["H", "2i", 0.1723, 0.5973, 0.728], ["Cl", "2i", 0.2195, 0.548, 0.8925], ["Cl", "2i", 0.3248, 0.3156, 0.3302], ["Cl", "2i", 0.1339, 0.7776, 0.4536], ["Cl", "2i", 0.5491, 0.8898, 0.229]], "relaxed_in": "r²SCAN+rVV10", "starting_structure": "a calculated one from the Alexandria database"}, "values": {"electron_mass_mₑ": "over 50", "electron_masses_by_direction_mₑ": {"at 23° from [110]": "over 50", "at 18° from c": "over 50", "at 15° from [1−10]": "over 50"}, "electron_density_of_states_mass_mₑ": 25, "effective_density_of_conduction_states_at_300_K_per_cm3": 3.1e+21, "distance_to_the_next_conduction_band_of_its_spin_eV": 0.23, "hole_mass_mₑ": 31, "hole_masses_by_direction_mₑ": {"at 19° from c": 18, "at 8° from the normal to the bc plane": 46, "at 10° from b": "over 50"}, "hole_density_of_states_mass_mₑ": 13, "effective_density_of_valence_states_at_300_K_per_cm3": 1.2e+21, "distance_to_the_next_valence_band_of_its_spin_eV": 0.02}, "ground_state": {"method": "r²SCAN+rVV10", "program": "dft", "energy_above_hull_meV_per_atom": 23, "magnetic_order": "antiferromagnetic", "kind_of_order_is_decided_in_this_method": false}, "notes_on_the_results": {"notes": ["Electrons: 36000 mₑ at 23° from [110], 53000 at 18° from c and over 100000 at 15° from [1−10], with a harmonic mean of 61000. Their density-of-states mass, with all bands and valleys, is 24.8 mₑ. At the edge's own wavevector, the next band of its spin lies 0.25 eV higher. Among the states within 0.1 eV of the edge, that vertical distance falls to about 0.23 eV.", "Holes: 18.3 mₑ at 19° from c, 46.0 at 8° from the normal to the bc plane and 51 at 10° from b, with a harmonic mean of 31.2. Their density-of-states mass, with all bands and valleys, is 13.3 mₑ. At the edge's own wavevector, the next band of its spin lies 0.10 eV lower. Among the states within 0.1 eV of the edge, that vertical distance falls to about 0.02 eV.", "The gap of these bands, 1.25 eV, is well under HSE06's, 2.33, so their edges may be other states than the real ones, or have other shapes.", "The magnetic cell is twice as large as the crystal's primitive cell. That folds the bands, so the next band can be the same one, brought from another wavevector.", "The remaining notes are on the crystal's structure and ground state.", "The crystal's relaxation moved far from the starting structure.", "The crystal's strongest bonds, judged by their lengths, formed layers before its relaxation, and now form a three-dimensional network.", "The ground state's moments on plutonium are the spins alone, without the orbital moments that spin–orbit coupling brings. The real moments on plutonium, and their order, may be quite different, or they may vanish.", "The magnetic order is undecided, since the lowest states are too close to rank with confidence.", "The gap depends on the order: in r²SCAN+rVV10 and on the same k-points, another state, with a net moment of 3.0 μB per formula unit, has a gap that is 0.08 eV narrower."], "on_the_method": {"known_error": "We have no test on magnets or on bands as narrow as its electrons' and holes', whose masses depend strongly on the functional, and whose real carriers often hop as small polarons."}}, "run_times": {"this_property": ["r²SCAN+rVV10 single point with band energies, 5 runs (24 atoms, 72 k-points, spin-polarised): from 5.5 min (bands at 1 k-point) to 8.9 min (bands at 320 k-points) on 16 vCPUs (AMD EPYC), summing to 37 min.", "BoltzTraP2, band interpolation and Boltzmann transport (24 atoms, 28 bands, 179 irreducible k-points): 5 s on 4 vCPUs (AMD EPYC).", "Together these used 9.7 vCPU-hours."]}}